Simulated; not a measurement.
{"formula": "Ti6CoIn2", "space_group": "P-62m", "property": "magnetic ground state among collinear orders", "method": {"name": "r²SCAN", "program": "dft", "known_error": "On metals with no moment on V to Ni or in an f shell in our tests, it told rightly whether a magnet has a net moment or is an antiferromagnet in 4 of 7, gave moments to 7 of 18 that have no magnetic order, and made weak magnets' moments several times too large. Its competing phases and elements may have used any of our builds. Put on one zero, their energies agreed within 0.13 meV per atom in nine of ten, but about one magnetic run in fifty ended in another state."}, "notes": ["The moments are spins alone, and a site's is that within a sphere whose radius is about 0.4 of its atom's shortest bond.", "A label such as Ti1 counts that element's sites, in the structure's order.", "r²SCAN puts the magnetic metals Cr, Fe and Co too low in energy beside many of their compounds, so one that has been made can seem unstable, most of all where that element is among its competing phases.", "r²SCAN can give a metal moments that are too large, or that the real one lacks, and can choose the wrong order."], "caution": "Some of these results are doubtful; see the notes after them.", "structure": {"cell": {"a": 7.627, "c": 3.15}, "sites": [["Ti", "3f", 0.3749, 0, 0], ["Ti", "3g", 0.7602, 0, 0.5], ["Co", "1a", 0, 0, 0], ["In", "2d", "1/3", "2/3", 0.5]], "relaxed_in": "r²SCAN", "starting_structure": "a calculated one from the Alexandria database"}, "values": {"magnetic_order": "antiferromagnetic", "kind_of_order_is_decided_in_this_method": true, "net_moment_μB_per_formula_unit": 0.0, "site_moments_μB": {"Ti1": [0.87, -0.87, 0.69, -0.69]}, "list_of_orders": [{"order": "the ground state's order (spins opposed in all of the Ti1–Ti1 pairs at 3.15 Å)", "energy_meV_per_magnetic_atom": -30}, {"order": "no moments", "energy_meV_per_magnetic_atom": 0}]}, "ground_state": {"method": "r²SCAN", "program": "dft", "energy_above_hull_meV_per_atom": 57}, "notes_on_the_results": {"notes": ["By their coarse meshes of k-points, the list's energies can be several meV off.", "Spins are opposed in all of the Ti1–Ti1 pairs at 3.15 Å and in 2/3 at 4.16 Å.", "This is the lowest state found from six collinear starts. The list's distances and energies, per magnetic atom, are from rougher runs with fewer k-points, on the structure relaxed from parallel spins. With the two compared states relaxed and with the full k-points, this state lies 29 meV per magnetic atom below the state without moments. The atoms that count as magnetic here are half of the Ti.", "In its magnetic order, a distortion strains the crystal by up to 0.2%, which is averaged out in the structure that is given."]}}